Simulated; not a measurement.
{"formula": "Y3Ir2AuZn3", "space_group": "P-62m", "property": "Bader charges", "method": {"name": "r²SCAN, with Bader's analysis of the density", "program": "our DFT code", "known_error": "In our tests on over 100 crystals, our DFT code's and VASP's mean charges of an element differed by 0.01 e in the median, and by about 0.3 e at most, in perchlorates, where our DFT code's match a calculation with all the electrons."}, "notes": ["A Bader charge is not an oxidation state: in a salt it's usually smaller, and in an alloy it also counts how the atoms share the space.", "Our own script averages the atoms' charges, and gives any maximum of the density on a bond between two like atoms of a non-metal or metalloid to those atoms.", "Electrons between the atoms, as in an electride, count as an atom's unless the density has a maximum there.", "The values leave out spin–orbit coupling."], "values": {"mean_charges_e": {"Y": 1.71, "Ir": -1.91, "Au": -1.35, "Zn": 0.01}, "mean_basin_volumes_Å3": {"Y": 14.8, "Ir": 27.9, "Au": 25.8, "Zn": 16.3}}, "structure": {"cell": {"a": 7.237, "c": 3.852}, "sites": [["Y", "3f", 0.4111, 0, 0], ["Ir", "2d", "1/3", "2/3", 0.5], ["Au", "1a", 0, 0, 0], ["Zn", "3g", 0.7369, 0, 0.5]], "relaxed_in": "r²SCAN", "starting_structure": "a calculated one from the Open Quantum Materials Database"}, "ground_state": {"method": "r²SCAN", "program": "our DFT code", "energy_above_hull_meV_per_atom": 8, "magnetic_order": "none"}, "run_times": {"this_property": ["Our DFT code, r²SCAN single point with Bader charges (9 atoms, 637 k-points): 31 s on 4 vCPUs (AMD EPYC)."]}}